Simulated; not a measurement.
{"formula": "CsRbMgPb", "space_group": "Ama2", "property": "band gap", "method": {"name": "HSE06, without phonons or spin–orbit coupling, but for the values that name the coupling", "program": "dft", "known_error": "In our tests on 27 semiconductors to which it gave under 1 eV, HSE06 missed the measured gap by 0.2 eV on average."}, "notes": ["The change that spin–orbit coupling makes to the gap is from HSE06 made self-consistent with it.", "The gap with the coupling is the one to compare with measurement.", "In our tests on 16 gaps under 4 eV, HSE06 with the coupling was 0.2 eV narrower than measured on average, and it can be 1 eV narrower in an ionic crystal.", "Coordinates of k are in the reciprocal axes of the conventional cell.", "The remaining notes are on the crystal's structure and ground state.", "The ground state's two gaps alone don't show whether spin–orbit coupling has inverted the bands."], "caution": "Some of these results are doubtful; see the notes after them.", "values": {"band_gap_eV": 0.22, "gap_type": "indirect", "valence_top_at": "zone-boundary point k = (0, 0, 1)", "conduction_bottom_at": "Γ", "least_direct_gap_eV": 0.36, "least_direct_gap_at": "Γ", "band_gap_with_spin_orbit_eV": 0.11, "least_direct_gap_with_spin_orbit_eV": 0.35}, "structure": {"cell": {"a": 6.882, "b": 9.116, "c": 11.94}, "sites": [["Cs", "4b", 0.25, 0.1367, 0], ["Rb", "4b", 0.25, 0.1376, 0.3381], ["Mg", "4a", 0, 0, 0.6707], ["Pb", "4b", 0.25, 0.2471, 0.6649]], "relaxed_in": "r²SCAN", "starting_structure": "a calculated one from the Open Quantum Materials Database"}, "ground_state": {"method": "r²SCAN", "program": "dft", "energy_above_hull_meV_per_atom": 4, "band_gap_eV": 0.24, "band_gap_with_spin_orbit_eV": 0.13, "magnetic_order": "none"}, "notes_on_the_results": {"notes": ["In so narrow a gap the coupling may have inverted the bands, which this calculation doesn't check."]}, "run_times": {"this_property": ["HSE06 single point with band energies, 6 runs (8 atoms): from 15 s (36 k-points, bands at 4 k-points) to 36 s (3×3×3 k-mesh, bands at 5 k-points) on 16 vCPUs, summing to 2.8 min.", "HSE06+SOC single point with band energies, 4 runs (8 atoms, 3×3×3 k-mesh): from 4.8 min (bands at 2 k-points) to 6.5 min (bands at 5 k-points) on 16 vCPUs (Intel Xeon), summing to 22 min.", "Together these used 6.7 vCPU-hours."]}}